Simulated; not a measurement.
{"formula": "LiBeN2H5F4", "space_group": "Pna2_1", "property": "piezoelectric response", "method": {"name": "r²SCAN, from the Berry phases and stresses of strained cells, the Born charges and the vibrations at Γ, at 0 K", "program": "dft", "known_error": "In our tests of r²SCAN on three crystals like wurtzite, d₃₃ was 2 to 20% from the measured one, and a soft crystal's coefficients, or those whose electrons' and atoms' parts largely cancel, can be much further off."}, "notes": ["The H nuclei's zero-point motion is left out, and can change the response greatly where a hydrogen bond is short or a group of atoms turns easily.", "The coefficients are the independent ones of one domain, in Voigt's notation, with x along a and y in the plane of a and b. e is for a held strain, and d for a free crystal. Both change sign in the inverted crystal.", "The remaining notes are on the crystal's structure and ground state.", "The gap in r²SCAN is typically 20 to 30% too narrow, by our tests."], "caution": "Some of these results are doubtful; see the notes after them.", "structure": {"cell": {"a": 9.789, "b": 8.807, "c": 5.046}, "sites": [["Li", "4a", 0.1817, 0.0635, 0], ["Be", "4a", 0.158, 0.8712, 0.4995], ["N", "4a", 0.0222, 0.5868, 0.9861], ["N", "4a", 0.0562, 0.275, 0.4916], ["H", "4a", 0.0099, 0.5397, 0.8009], ["H", "4a", 0.0265, 0.1986, 0.349], ["H", "4a", 0.0463, 0.2265, 0.6766], ["H", "4a", 0.122, 0.6174, 0.0039], ["H", "4a", 0.1575, 0.3009, 0.4593], ["F", "4a", -0.0025, 0.8587, 0.4821], ["F", "4a", 0.195, 0.8868, 0.8003], ["F", "4a", 0.2029, 0.015, 0.3496], ["F", "4a", 0.2215, 0.7274, 0.3803]], "relaxed_in": "r²SCAN", "starting_structure": "a measured one from the Crystallography Open Database"}, "values": {"largest_longitudinal_e_C_per_m2": 0.36, "largest_longitudinal_d_pC_per_N": 11.1, "largest_shear_d_pC_per_N": 14.2, "size_of_hydrostatic_d_pC_per_N": null, "largest_longitudinal_g_mV_m_per_N": 185, "largest_thickness_coupling_k2_percent": 3.5, "largest_shear_thickness_coupling_k2_percent": 5.3, "largest_clamped_film_e31f_C_per_m2": 0.42, "largest_harvesting_figure_GPa": 3.3, "e_C_per_m2": {"e15": 0.01, "e24": -0.03, "e31": -0.27, "e32": -0.13, "e33": 0.36}, "d_pC_per_N": {"d15": 0.6, "d24": -1.3, "d31": -6.3, "d32": -6.9, "d33": 11.1}, "elastic_constants_GPa": {"C11": 67.6, "C12": 23.4, "C13": 28.4, "C22": 45.7, "C23": 29.8, "C33": 66.8, "C44": 20.9, "C55": 13.7, "C66": 20.5}}, "ground_state": {"method": "r²SCAN", "program": "dft", "energy_above_hull_meV_per_atom": 107, "magnetic_order": "none"}, "notes_on_the_results": {"notes": ["The longitudinal e is largest in size along c, at +0.36 C/m². Of that, −0.06 comes from the electrons with the atoms held, and +0.42 from the atoms' shifts.", "A plate's most nearly longitudinal thickness vibration has a coupling k² of up to 3.5%, with the plate's normal along c. Along it, the static permittivity with the cell held is 6.0, and the stiffness against stretching is 67 GPa. A shear thickness vibration's k² is up to 5.3%, with the normal along (x, y, z) = (0.59, 0.00, 0.80). Its motion is along (x, y, z) = (0.83, 0.00, −0.56), with an e of 0.24 C/m² in size and a stiffness at zero field of 18.9 GPa. The static permittivity along that normal is 5.9.", "In a film that its substrate holds in the plane, the transverse coefficient e₃₁,f, which is the charge on its faces for a stretch in the plane, is up to 0.42 C/m² in size, with the film's normal along c. With that normal, e₃₁,f is −0.42 C/m² for a stretch along (x, y, z) = (1.00, 0.00, 0.00), against −0.29 for one across that. Of the −0.42, +0.04 comes from the electrons with the atoms held, and −0.46 from the atoms' shifts. The harvesting figure e₃₁,f²/ε is up to 3.3 GPa, with the normal along c, where the film's relative permittivity is 6.3.", "In size, the largest longitudinal d is 11.1 pC/N, along c. The largest voltage coefficient g of a plate with electrodes on its faces, which is d over the free crystal's permittivity, both along its normal, is 185 mV m/N, along c. The largest shear coefficient of any cut is 14.2 pC/N in size, with the field along (x, y, z) = (0.00, 0.57, 0.82), and the shear in a plane that contains the field. The hydrostatic coefficient is too unsure to count as a result, since a small error in the forces would change it by more than a quarter. For a field along the polar axis, in whichever sense gives the larger result, the least of the three principal strain coefficients is −6.9 pC/N.", "Those oversensitive figures came out as follows: the hydrostatic coefficient 2.1 pC/N."]}, "run_times": {"this_property": ["r²SCAN DFPT Γ-point phonons, permittivity and Born charges with their ground state (52 atoms, 24 k-points, further k-points of its own for the field's response): 70 s on 16 vCPUs (AMD EPYC).", "r²SCAN single point with Berry-phase polarisation, 7 runs (52 atoms, 45 k-points): 5 to 33 s each on 16 vCPUs, summing to 91 s.", "Together these used 43 vCPU-minutes."]}}